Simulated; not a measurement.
{"formula": "Ca2Al2Hf2O9", "space_group": "Pbcn", "property": "point defect", "of": {"defect": "Si on Al's site"}, "method": {"name": "DD-RSH-CAM supercell at one k-point, with the atoms held where r²SCAN left them after a search in PBEsol, and corrected for its size", "program": "VASP 6.6.1, with our DFT code for the band gap and the permittivities, and pydefect 0.10.1 for the correction", "known_error": "Seventeen donors' levels were 0.19 eV from measured ones on average, but the six deeper than 0.1 eV were 0.4 off and the worst 1.7."}, "notes": ["Charges from +1 to −1 were calculated, in a supercell of 120 atoms whose images lie 10.6 Å apart. There, at one mean-value k-point, away from Γ, VASP relaxed eleven defect structures with PBEsol, and then, with r²SCAN, the best at each charge that the defect held. A relaxation stops, often at its first step in the second functional, once it is predicted to gain under 4 meV more in the first or 8 meV in the second, and that gain is counted. One that runs out of steps may have up to 50 meV left. The size correction (after Kumagai and Oba) uses a static permittivity of 10.1 to 13.8 by axis.", "VASP then ran DD-RSH-CAM on four of the defect's structures and on the perfect cell, with the atoms held. Those are the states that were stable in r²SCAN or might become so, and the hybrid hasn't tested any other charge. The valence-band top is the perfect cell's highest level, moved by r²SCAN's step from its k-point to the true top, and the gap of 8.5 eV is DD-RSH-CAM's by our DFT code. These values leave out spin–orbit coupling, which hardly changes the ground state's gap. DD-RSH-CAM's share of exact exchange falls from 100% at short range to 29% at long range, which is the inverse of the crystal's electronic permittivity, and is half way between at 0.3 Å. Where a band edge is made of d levels whose shell isn't full, DD-RSH-CAM's gap can be far too wide: by 1 to 3 eV in the monoxides from MnO to NiO (Liu et al., 2020, J. Phys.: Condens. Matter 32, 015502). In our tests it is 0.7 eV too wide in TiO₂, whose shell is empty, and in LiCoO₂, whose cobalt has no moment, it is 6.5 eV where HSE06 gives 4.2.", "Only the nearest neighbours are listed, so longer bonds may be left out.", "The remaining notes are on the crystal's structure and ground state.", "The gap in r²SCAN is typically 20 to 30% too narrow, by our tests."], "caution": "Some of these results are doubtful; see the notes after them.", "structure": {"cell": {"a": 9.074, "b": 5.53, "c": 14.904}, "sites": [["Ca", "8d", 0.0643, 0.1392, 0.1442], ["Al", "8d", 0.1586, 0.3073, 0.528], ["Hf", "8d", 0.1537, 0.3587, 0.8326], ["O", "4c", 0, 0.4816, 0.25], ["O", "8d", 0.0125, 0.2318, 0.9266], ["O", "8d", 0.1636, 0.3108, 0.4095], ["O", "8d", 0.1645, 0.0309, 0.7724], ["O", "8d", 0.2279, 0.4227, 0.0723]], "relaxed_in": "r²SCAN", "starting_structure": "a guess, made by putting other elements into another crystal's structure, and relaxing or resizing it with learned potentials"}, "values": {"host_band_gap_eV": 8.49, "stable_charges": [1, -1], "further_charges_may_be_stable": true, "transition_levels": [{"charges": "+1/-1", "above_valence_band_eV": 7.54, "below_conduction_band_eV": 0.96}]}, "ground_state": {"method": "r²SCAN", "program": "our DFT code", "energy_above_hull_meV_per_atom": 0, "magnetic_order": "none"}, "notes_on_the_results": {"notes": ["As the Fermi level rises through the gap, the defect's charge goes from +1 to −1. (+1/−1) lies 7.54 eV above the valence-band top and 0.96 eV below the conduction-band bottom. It takes more than one electron at once, but there the charge 0 lies 0.05 eV higher, so near that a negative U isn't shown.", "Counting from the valence-band top, the study from r²SCAN's energies, in HSE06's gap of 6.8 eV, has (+1/0) at 5.74 eV; (0/−1) unsettled at 6.66 eV. That puts (+1/0) 1.10 eV below HSE06's conduction-band bottom. That study's energy at a charge of 0 isn't plain r²SCAN's, whose self-interaction tends to spread a carrier. The trapped electron's energy is taken from its orbital, as calculated in the same structure without that carrier.", "At a charge of +1, it has 4 O at 1.63 to 1.65 Å, where Al had 4 O at 1.76 Å. At a charge of −1, it has 4 O at 1.73 to 2.00 Å, where Al had 4 O at 1.76 Å, and lies 0.4 Å off the site, and one O atom has moved 0.8 Å off its site.", "At a charge of 0, DD-RSH-CAM leaves a force of 0.8 eV/Å, net of any in the perfect cell, on an atom of a localised state that misses being stable by 0.05 eV, so that state might gain up to some tenths of an eV by relaxing. With self-interaction taken out, the study in r²SCAN traps an electron 1.10 eV from the conduction-band bottom, at a charge of 0. Methods can differ by half an eV or more on such a carrier, even on one structure."]}, "run_times": {"this_property": ["Our DFT code, r²SCAN DFPT permittivity and Born charges with their ground state (60 atoms, 12 k-points, further k-points of its own for the field's response): 79 s on 16 vCPUs (Intel Xeon).", "Our DFT code, RPA@r²SCAN dielectric matrix at one q-point with its ground state (60 atoms, 2 k-points, 3,120 empty bands, 100 eV screening cutoff): 10 min on 16 vCPUs (Intel Xeon).", "Our DFT code, DD-RSH-CAM single point (60 atoms, 8 k-points): 2.0 min on 32 vCPUs (AMD EPYC).", "Our DFT code, DD-RSH-CAM's screened stand-in single point with band energies (60 atoms, 8 k-points, bands at 2 k-points): 3.4 min on 32 vCPUs (AMD EPYC).", "Our DFT code, HSE06 single point with band energies (60 atoms, 8 k-points, bands at 2 k-points): 2.5 min on 32 vCPUs (AMD EPYC).", "Our DFT code, r²SCAN single point with band energies (60 atoms, 30 k-points, bands at 4 k-points): 24 s on 16 vCPUs (Intel Xeon).", "Our DFT code, r²SCAN DFPT Γ-point phonons, permittivity and Born charges with their ground state (60 atoms, 12 k-points, further k-points of its own for the field's response): 6.5 min on 16 vCPUs (Intel Xeon).", "pydefect, finite-size charge corrections, 20 runs: 2 to 5 s each on 4 vCPUs, summing to 58 s.", "Its runs, timed or not, include those on the perfect crystal, and the semilocal search for the defect's structures."]}}